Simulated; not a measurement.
{"formula": "Sr2CuTiS5", "space_group": "Cmc2_1", "property": "electric field gradients and quadrupole couplings", "method": {"name": "r²SCAN", "program": "dft", "known_error": "In our tests on 74 crystals, 83 quadrupole couplings of various elements lay typically 10% from the measured ones, and within 25% four times in five, though small ones can be far off."}, "notes": ["The gradients are for atoms at rest. Vzz is the tensor's principal value of largest size. A coupling is the size of eQVzz/h, for the isotope's tabulated quadrupole moment Q (Stone, IAEA, INDC(NDS)-0833, 2021). A site's number counts its element's sites in the structure's order."], "caution": "Some of these results are doubtful; see the notes after them.", "structure": {"cell": {"a": 3.762, "b": 17.19, "c": 11.949}, "sites": [["Sr", "4a", 0, 0.1165, 0], ["Sr", "4a", 0, 0.126, 0.3723], ["Cu", "4a", 0, 0.435, 0.25], ["Ti", "4a", 0, 0.2037, 0.6729], ["S", "4a", 0, 0.0594, 0.6495], ["S", "4a", 0, 0.2914, 0.0361], ["S", "4a", 0, 0.3031, 0.3129], ["S", "4a", 0, 0.3429, 0.6823], ["S", "4a", 0, 0.4991, 0.4113]], "relaxed_in": "r²SCAN", "starting_structure": "a calculated one from the Alexandria database"}, "values": {"sites": {"Sr1": {"Vzz_1e21_V_per_m2": -5.53, "asymmetry": 0.8, "isotope": "87Sr", "quadrupole_coupling_size_MHz": 40.8, "highest_NQR_line_MHz": 6.43}, "Sr2": {"Vzz_1e21_V_per_m2": 2.71, "asymmetry": 0.33, "isotope": "87Sr", "quadrupole_coupling_size_MHz": 20.0, "highest_NQR_line_MHz": 3.3}, "Cu": {"Vzz_1e21_V_per_m2": -3.28, "asymmetry": 0.88, "Vzz_axis": "at 55° to its shortest bond (to S)", "isotope": "63Cu", "quadrupole_coupling_size_MHz": 17.4, "highest_NQR_line_MHz": 9.77}, "Ti": {"Vzz_1e21_V_per_m2": -3.88, "asymmetry": 0.28, "isotope": "49Ti", "quadrupole_coupling_size_MHz": 23.2, "highest_NQR_line_MHz": 4.93}, "S1": {"Vzz_1e21_V_per_m2": -5.26, "asymmetry": 0.45, "isotope": "33S", "quadrupole_coupling_size_MHz": 8.82, "highest_NQR_line_MHz": 4.56}, "S2": {"Vzz_1e21_V_per_m2": -5.87, "asymmetry": 0.47, "isotope": "33S", "quadrupole_coupling_size_MHz": 9.85, "highest_NQR_line_MHz": 5.1}, "S3": {"Vzz_1e21_V_per_m2": -2.38, "asymmetry": 0.59, "isotope": "33S", "quadrupole_coupling_size_MHz": 3.99, "highest_NQR_line_MHz": 2.11}, "S4": {"Vzz_1e21_V_per_m2": 2.26, "asymmetry": 0.51, "isotope": "33S", "quadrupole_coupling_size_MHz": 3.79, "highest_NQR_line_MHz": 1.98}, "S5": {"Vzz_1e21_V_per_m2": 6.61, "asymmetry": 0.46, "isotope": "33S", "quadrupole_coupling_size_MHz": 11.1, "highest_NQR_line_MHz": 5.74}}}, "ground_state": {"method": "r²SCAN", "program": "dft", "energy_above_hull_meV_per_atom": 67, "magnetic_order": "none"}, "notes_on_the_results": {"notes": ["By Löwdin's projections, Cu's d orbitals hold 9.59 electrons, and dxy + dx²−y² − (dxz + dyz)/2 − dz² is −0.13, with z along the axis of Vzz. These counts move charge from anions to cations, so they compare only between sites with like neighbours, and to about 0.03 electron. A positive imbalance makes Vzz more positive, but uneven p orbitals, which aren't counted, often outweigh it.", "At Sr1, Sr2, Ti, S1, S2, S3, S4 and S5, a coarser mesh of k-points may change the gradient by up to a quarter, or by 0.04 × 10²¹ V/m² where it is small.", "Where the asymmetry is near 1, Vzz's sign and axis say little."]}, "run_times": {"this_property": ["r²SCAN single point with electric field gradients, 2 runs (18 atoms): 24 s (240 k-points) and 39 s (480 k-points) on 16 vCPUs (AMD EPYC).", "r²SCAN single point (18 atoms, 240 k-points): 31 s on 16 vCPUs (AMD EPYC).", "Together these used 25 vCPU-minutes."]}}